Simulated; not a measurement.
{"formula": "CaEuNCl", "space_group": "R3m", "property": "band gap", "method": {"name": "HSE06, without phonons or spin–orbit coupling", "program": "our DFT code", "known_error": "In our tests on three rock-salt chalcogenides of divalent europium, HSE06's gap was 1 to 1.5 eV narrower than the measured one, and we have no test on its other compounds."}, "notes": ["The least direct gap is taken within one spin.", "With divalent europium this gap depends on the code: VASP's is usually about 0.3 eV narrower than our DFT code's.", "HSE06's band edges were sought on its k-mesh, at points where the ground state's bands lie at or near their edges, and where its own levels pointed to a narrower gap. So a place that symmetry doesn't fix is usually taken from those bands, and is only rough.", "HSE06 with spin–orbit coupling isn't set up here for magnets.", "Coordinates of k are in the reciprocal axes of the conventional cell.", "The remaining notes are on the crystal's structure and ground state.", "r²SCAN can make the volume of a compound of divalent Eu 5% too small.", "r²SCAN puts europium's filled 4f states too high, so the real gap may be much wider than r²SCAN's.", "r²SCAN can choose the wrong magnetic order, or give one to a crystal that really has none."], "structure": {"cell": {"a": 3.69, "c": 20.38}, "sites": [["Ca", "3a", 0, 0, 0], ["Eu", "3a", 0, 0, 0.4598], ["N", "3a", 0, 0, 0.7288], ["Cl", "3a", 0, 0, 0.2362]], "relaxed_in": "r²SCAN", "starting_structure": "a calculated one from the Open Quantum Materials Database"}, "values": {"band_gap_eV": 1.36, "gap_type": "indirect", "valence_top_at": "near k = (0.22, 0, 0.61)", "conduction_bottom_at": "zone-boundary point k = (0, 0.5, 1)", "least_direct_gap_eV": 1.41, "least_direct_gap_at": "zone-boundary point k = (0, 0.5, 1)", "band_gap_with_spin_orbit_eV": null}, "ground_state": {"method": "r²SCAN", "program": "our DFT code", "energy_above_hull_meV_per_atom": 10, "band_gap_eV": 0.11, "magnetic_order": "ferromagnetic"}, "notes_on_the_results": {"notes": ["Both edges belong to the majority spin."]}, "run_times": {"this_property": ["Our DFT code, HSE06 single point with band energies (4 atoms, 100 k-points, bands at 4 k-points, spin-polarised): 24 s on 16 vCPUs (Intel Xeon)."]}}